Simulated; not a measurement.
{"series": "Capture at the levels of Ba_Hf–v_O in monoclinic HfO₂", "what_changes": "the charge", "about": "These values are gathered from the members' own records, and the series may have further members that aren't given here. A pair of members is compared in the methods that have both. The methods disagree on it if two put it in opposite orders, each by more than any stated margin, and it's otherwise too close to tell if one is within that margin. Signs are counted likewise. A percentage is null where the mean size is within the margin. Agreement between methods doesn't show that they're right.", "quantities": [{"quantity": "the level above the valence band, in eV", "methods_and_checks": ["DFT, in supercells of 120 to 224 sites, with the screened hybrid HSE06, r²SCAN with 1/ε∞ of exact exchange (DD-r²SCAN), the middle-range hybrid HISS and plain r²SCAN. Each has its own band edges and its own curves, along the line between the two charges' minima. A small v is a vacancy. HSE06's levels passed their lab check, missing 55 measured ones, mostly in Si, Ge and GaN, by 0.13 eV on average (10% of the gap), while HISS's and r²SCAN's failed it. HSE06's differences within a host missed by 0.14 eV, nearly their own mean size, its only three in oxides were about 0.4 eV too shallow, and no gate oxide or silicon nitride was checked."], "members": [{"member": "(+2/+1)", "note": "It lies on site 2 of O's 2 kinds (3 Hf at a mean 2.08 Å in the crystal). +1 is never the stable charge. Its own record has further notes.", "HSE06": 1.22, "DD-r²SCAN": 1.45, "r²SCAN": 0.21}, {"member": "(+1/0)", "note": "It lies on site 2 of O's 2 kinds (3 Hf at a mean 2.08 Å in the crystal). +1 is never the stable charge.", "HSE06": 0.7, "DD-r²SCAN": 1.16, "HISS": 1.17, "r²SCAN": 0.11}, {"member": "(0/-1)", "note": "It lies on site 2 of O's 2 kinds (3 Hf at a mean 2.08 Å in the crystal).", "HSE06": 4.69, "DD-r²SCAN": 5.13, "HISS": 5.34, "r²SCAN": 3.9}, {"member": "(-1/-2)", "note": "It lies on site 2 of O's 2 kinds (3 Hf at a mean 2.08 Å in the crystal).", "HSE06": 5.17, "DD-r²SCAN": 5.71, "HISS": 5.85, "r²SCAN": 4.43}, {"member": "(-2/-3)", "note": "It lies on site 2 of O's 2 kinds (3 Hf at a mean 2.08 Å in the crystal). Its own record has further notes. It's outside the gap in r²SCAN.", "HSE06": 5.63, "DD-r²SCAN": 6.1, "HISS": 6.37, "r²SCAN": 4.74}]}, {"quantity": "the mean of the two charges' relaxation energies, in eV", "methods_and_checks": ["DFT, in supercells of 120 to 224 sites, with the screened hybrid HSE06, r²SCAN with 1/ε∞ of exact exchange (DD-r²SCAN), the middle-range hybrid HISS and plain r²SCAN. Each has its own band edges and its own curves, along the line between the two charges' minima. A small v is a vacancy. These missed their lab check: 20 in HSE06, mostly in GaN, were too large by 0.17 eV on average (53% of their mean), as an offset and not a factor, though changes within a host were good to 28%."], "members": [{"member": "(+2/+1)", "note": "It lies on site 2 of O's 2 kinds (3 Hf at a mean 2.08 Å in the crystal). +1 is never the stable charge. Its own record has further notes. HSE06's, DD-r²SCAN's and r²SCAN's rest on an extended curve.", "HSE06": 3.46, "DD-r²SCAN": 3.56, "HISS": 3.87}, {"member": "(+1/0)", "note": "It lies on site 2 of O's 2 kinds (3 Hf at a mean 2.08 Å in the crystal). +1 is never the stable charge. HSE06's, DD-r²SCAN's and r²SCAN's rest on an extended curve.", "HSE06": 1.22, "DD-r²SCAN": 1.31, "HISS": 1.39}, {"member": "(0/-1)", "note": "It lies on site 2 of O's 2 kinds (3 Hf at a mean 2.08 Å in the crystal). HSE06's and r²SCAN's rest on an extended curve.", "HSE06": 1.33, "DD-r²SCAN": 1.38, "HISS": 1.42, "r²SCAN": 1.24}, {"member": "(-1/-2)", "note": "It lies on site 2 of O's 2 kinds (3 Hf at a mean 2.08 Å in the crystal).", "HSE06": 0.91, "DD-r²SCAN": 0.95, "HISS": 0.99, "r²SCAN": 0.82}, {"member": "(-2/-3)", "note": "It lies on site 2 of O's 2 kinds (3 Hf at a mean 2.08 Å in the crystal). Its own record has further notes. HSE06's and r²SCAN's rest on an extended curve.", "HSE06": 0.78, "DD-r²SCAN": 0.83, "HISS": 0.85, "r²SCAN": 0.72}]}, {"quantity": "the classical barrier to capturing an electron, in eV, where the level is in the gap and the curves give one under 2.5", "methods_and_checks": ["DFT, in supercells of 120 to 224 sites, with the screened hybrid HSE06, r²SCAN with 1/ε∞ of exact exchange (DD-r²SCAN), the middle-range hybrid HISS and plain r²SCAN. Each has its own band edges and its own curves, along the line between the two charges' minima. A small v is a vacancy. These missed their lab check: half of 16 in HSE06 were 0.12 to 2.3 eV where the measured activation energy is under 0.09, so a high one doesn't show that the real capture is slow."], "members": [{"member": "(+2/+1)", "note": "It lies on site 2 of O's 2 kinds (3 Hf at a mean 2.08 Å in the crystal). +1 is never the stable charge. Its own record has further notes. HSE06's, DD-r²SCAN's, HISS's and r²SCAN's rest on an extended curve.", "HSE06": 0.0, "DD-r²SCAN": 0.01, "HISS": 0.0, "r²SCAN": 0.0}, {"member": "(+1/0)", "note": "It lies on site 2 of O's 2 kinds (3 Hf at a mean 2.08 Å in the crystal). +1 is never the stable charge. HSE06's rests on an extended curve."}, {"member": "(0/-1)", "note": "It lies on site 2 of O's 2 kinds (3 Hf at a mean 2.08 Å in the crystal). HSE06's rests on an extended curve.", "HSE06": 0.02, "DD-r²SCAN": 0.0, "HISS": 0.01, "r²SCAN": 0.07}, {"member": "(-1/-2)", "note": "It lies on site 2 of O's 2 kinds (3 Hf at a mean 2.08 Å in the crystal).", "HSE06": 0.03, "DD-r²SCAN": 0.0, "HISS": 0.01}, {"member": "(-2/-3)", "note": "It lies on site 2 of O's 2 kinds (3 Hf at a mean 2.08 Å in the crystal). Its own record has further notes.", "DD-r²SCAN": 0.03}]}, {"quantity": "the classical barrier to capturing a hole, in eV, where the level is in the gap and the curves give one under 2.5", "methods_and_checks": ["DFT, in supercells of 120 to 224 sites, with the screened hybrid HSE06, r²SCAN with 1/ε∞ of exact exchange (DD-r²SCAN), the middle-range hybrid HISS and plain r²SCAN. Each has its own band edges and its own curves, along the line between the two charges' minima. A small v is a vacancy. These missed their lab check: half of 16 in HSE06 were 0.12 to 2.3 eV where the measured activation energy is under 0.09, so a high one doesn't show that the real capture is slow."], "members": [{"member": "(+2/+1)", "note": "It lies on site 2 of O's 2 kinds (3 Hf at a mean 2.08 Å in the crystal). +1 is never the stable charge. Its own record has further notes."}, {"member": "(+1/0)", "note": "It lies on site 2 of O's 2 kinds (3 Hf at a mean 2.08 Å in the crystal). +1 is never the stable charge. HSE06's, DD-r²SCAN's and r²SCAN's rest on an extended curve.", "HSE06": 0.03, "DD-r²SCAN": 0.0, "HISS": 0.0}, {"member": "(0/-1)", "note": "It lies on site 2 of O's 2 kinds (3 Hf at a mean 2.08 Å in the crystal). HSE06's is over 2.5."}, {"member": "(-1/-2)", "note": "It lies on site 2 of O's 2 kinds (3 Hf at a mean 2.08 Å in the crystal). HSE06's is over 2.5."}, {"member": "(-2/-3)", "note": "It lies on site 2 of O's 2 kinds (3 Hf at a mean 2.08 Å in the crystal). Its own record has further notes. HSE06's is over 2.5."}]}]}